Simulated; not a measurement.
{"title": "A matched pair for the selective deposition of Mo: Mo(C₆H₆)₂, with Hacac as the inhibitor, on TiN(100) and on SiO₂", "precursor": "Mo(C₆H₆)₂ [bis(benzene)molybdenum]", "inhibitor": "Hacac [acetylacetone (enol)]", "co-reactant": "H₂ [hydrogen]", "series": ["Selective deposition: each precursor, after Hacac [acetylacetone (enol)], on two surfaces. The first is bare TiN(100), and the second is amorphous SiO₂ with 4.1 OH per nm²", "Selective deposition: Mo(C₆H₆)₂ [bis(benzene)molybdenum], after each inhibitor, on two surfaces. The first is bare TiN(100), and the second is amorphous SiO₂ with 4.1 OH per nm²"], "method": "Plane-wave PAW DFT, on periodic slabs. Learned potentials quenched any glass and proposed the poses and paths, and r²SCAN+rVV10 refined the lowest, so it gives the structures, bond lengths and charges. The other functionals' energies are single points on those structures, with hybrids only where the slab has a gap. A lower pose or path may exist, and only a few sorts of first reaction were searched. On a layer those were up to three sorts at what is left of the surface, and one attack on the inhibitor.", "known_errors": "Such calculations failed our test of whether they predict a measured selectivity. A kinetic rule, which we fixed beforehand, turned their energies into a call of growth on one surface, on the other, or with no selectivity. It was right for 22 of 50 published cases (44%), where always saying “no selectivity” is right for 25. Of the 25 selective cases it got 6 and had 3 backwards, and it called 9 of the other 25 selective. Where all the functionals agreed it was right for 19 of 38. On 24 further cases it got 11, as does that same guess. This tests the slabs, the energies and that rule together, and says nothing of any one energy's accuracy. The simpler comparisons of rates that are given here weren't tested themselves, and neither they nor the methods' agreement should be read as a forecast of whether or where a film grows. Each surface is one small, ideal patch, which is taken to stay as it is. A rate is that of the most reactive site that was found, however scarce, so a face with few such sites can seem as reactive as one with many. Steps, grain boundaries, dirt, later reactions, the precursor's decomposition in the gas and the growth of nuclei are left out, so a ratio of first steps' rates isn't a film's selectivity. This method's transition states missed our check against measurements: r²SCAN+rVV10 put 18 of 19, mostly of small molecules on silicon and metals, lower against the gas than experiments do, and was off by 0.38 eV on average (76% of their mean size, or 3.7 decades in a rate at 250 °C), and rev-vdW-DF2 by 0.30 eV (59%). A second check judged r²SCAN+rVV10's mean errors by pass marks that we fixed beforehand. Its measurements are mostly of small molecules, and its desorptions mostly of weakly bound ones, near 200 K. The 55 free-energy barriers to desorption from metals were 22% off, mostly too high, which passes, but is no better than guessing one value for all (rev-vdW-DF2 was 30% off, mostly too low, and misses). Without Au and Ag r²SCAN+rVV10's error is 32%, which would miss. The 31 on bare oxides and graphite were 18% off, which passes (rev-vdW-DF2 was 29% off, and misses). The 20 prefactors of desorption were 1.5 decades off, mostly too high, which only just passes, but is no better than guessing one value for all. The 16 free-energy barriers to a first reaction on metals were 26% off, mostly too low, which misses (rev-vdW-DF2 was 26% off, mostly too low, and misses). The 14 free-energy barriers to a layer's decomposition on metals were 51% off, mostly too high, which misses, and is no better than guessing one value for all (rev-vdW-DF2 was 50% off, and misses). The worst was four times too high, in a perfect layer that left its fragments no free site, and 3 more layers gave no value. The 10 chances that a precursor reacts at a collision were 4.2 decades off, too high in 8, which misses, and is no better than guessing one value for all (rev-vdW-DF2 was 4.0 decades off, too high in 8, and misses). About half of those references are our estimates from the dose that saturates a face, whereas the calculation is for its best site. The 12 chances that H₂ or CH₄ reacts at a collision with a metal were 1.6 decades off, too high in 12, which passes (rev-vdW-DF2 was 1.0 decades off, too high in 10, and passes). The 43 full layers' densities were 27% off, which misses. On metals the outcome was right for 42 of 43 molecules that react on heating, and 18 of 27 that leave whole, which misses. Another 5 of its slowest cases hadn't ended. No rate was checked for a precursor of Mo, Ru or Hf, on a native oxide, or for any precursor on a layer. The SiO₂ slab isn't in its lowest form. The values here count from the slab as it was prepared, unless they say otherwise.", "definitions": "Energies are electronic ones, in eV, with no zero-point term. A binding energy, a top and a reaction energy count from the surface and the molecule apart, and are negative where they lie lower. A reaction's top is its highest saddle, or what stands in for one, and its products may lie higher still. Its barrier is that top above the whole molecule's bound state, as it's given. No barrier was searched between that state and the gas or a path's start, so the desorption barrier is taken as the binding's size. A reaction's values are those of the site where its path was followed, and its product may lie lower at another. A table of the fastest reaction's rates takes each method's own fastest at each temperature. But on a layer each reaction's way in from the gas was followed too, and gives the top where it's the harder step. A layer's loss counts from the intact layer, with any co-reactant apart. It's that of one of the better-held molecules, so a weaker one may go sooner, and the last ones later. A method that has no value for it is given r²SCAN+rVV10's in the fates. Those and the uptakes are a freshly dosed layer's, before any co-reactant. A star marks what is bound to the surface, and ·H a molecule or ligand that has taken up a hydrogen.", "rates": {"about": "Rates are by transition-state theory, from each named method's energies on r²SCAN+rVV10's structures, with a value for each temperature. The spread is the range of the methods' logarithms. rev-vdW-DF2 and optB88-vdW are close kin, so their agreement shows little. Gases are ideal, with their translation, rigid rotation, symmetry number and spin. Calculated vibrations are r²SCAN+rVV10's harmonic ones, of the whole molecule and of the surface's light atoms that it engages. A small imaginary one counts as real, and any under 50 cm⁻¹ is raised to that. Estimated vibrations come from a rule of ours, which turns a gas's rigid motions into soft vibrations and is fitted to calculated ones, so their prefactors are only typical ones. On 919 calculated states, most of them outside that fit, it misses the free energy's thermal part by 12% on average (about 13-fold in a rate at 280 °C), and by far more with bulky ligands, so it's shifted to match a like calculated state where there is one. For a bulky precursor that is bonded or reacting on an insulator's layer, that shift instead comes from fits of ours to how tightly its structure is held, made on about 4,000 calculated states. With each face left out in turn, they miss those states' thermal part by 5% on average (about threefold in a rate at 250 °C). They're less sure in the most crowded states, and at a top that is no saddle. On a conductor's layer the same fits are used, and are less sure, since they were made on insulators. They're corrected there by half of their mean miss on the clean face, for that precursor or else for others. Every site is taken to cover 0.2 nm², to match the calculated one, to ignore its neighbours and to trap each molecule that strikes it while it's empty. Desorption follows from that by detailed balance. “At once” marks a constant over kT/h, about 10¹³ s⁻¹, where this theory fails and no spread is given. A reaction's rate is how fast an unreacted site is converted for good, if that were its only reaction. A product can fall back until its by-product leaves, or until a further step uses it up, which is assumed to take a second. Only the time that a site spends unreacted is counted, so a rate can exceed that step's. A layer's group that leaves as a molecule counts as lost only once it's in the gas. An H atom that splits off an arriving molecule on a metal is assumed not to return. The rate includes the wait for a molecule, so it can't exceed the collisions, and methods that all reach that limit may still differ on the barrier. Tunnelling, other conformers and a weakly bound molecule's free gliding are left out, so the spread isn't the whole error. These are single steps on an ideal face, and not rates of growth.", "celsius": [150, 250, 350], "pressures_Pa": {"precursor": 10, "inhibitor": 100, "co-reactant": 100}}, "surfaces": {"TiN(100)": {"is": "bare TiN(100)", "work_function_eV": {"r²SCAN+rVV10": 2.79}}, "SiO₂": {"is": "amorphous SiO₂ with 4.1 OH per nm²", "note": "This is one patch of 1.5 nm² of one glass, whose sites differ from each other and from other patches'. It has strained small rings, and hollows about 5 Å deep.", "slab's_band_edges_from_the_vacuum_eV": {"r²SCAN+rVV10": {"highest_filled": -8.15, "lowest_empty": -1.93}, "HSE06-D3(BJ)": {"highest_filled": -9.09, "lowest_empty": -1.75}}}}, "precursor_on_the_clean_surfaces": {"TiN(100)": {"cell": "1.16 nm², 104 atoms before the gas, 3×3 k-points and 510 eV", "whole_molecule": {"held_by": "no bond or hydrogen bond, going by distances", "shortest_distances_Å": {"its C to the face's Ti": 3.1}, "bader_charge_of_the_bound_molecule_e": -0.06, "binding_energy_eV": {"r²SCAN+rVV10": -0.91, "rev-vdW-DF2": -0.72, "optB88-vdW": -0.88, "spread": "0.19 eV (21%)"}, "vibrations": "calculated", "desorption": {"log10_prefactor_per_second_at_250_C": 16.1, "log10_rate_constant_per_second": {"r²SCAN+rVV10": [6.4, 8.3, 9.5], "rev-vdW-DF2": [8.7, 10.1, 11.0], "optB88-vdW": [6.7, 8.5, 9.7], "spread": [2.3, 1.8, 1.5]}}}, "fastest_reaction_by_r²SCAN+rVV10_at_250_C": {"equation": "Mo(C₆H₆)₂ → C₁₂H₁₁Mo* + H*, by C–H scission, on the face's metal atoms", "doubts": ["Some of these results are doubtful; see the notes after them."], "sort": "scission of one of its C–H bonds on the face's metal atoms", "lengths_at_its_top_Å": {"C–H, parting": 1.66}, "bader_charge_of_the_gas's_atoms_at_its_end_e": -0.66, "reaction_energy_eV": {"r²SCAN+rVV10": -2.59, "rev-vdW-DF2": -2.24, "optB88-vdW": -2.53, "spread": "0.35 eV (14%)"}, "vibrations": "calculated", "log10_prefactor_per_second_at_250_C": 12.4, "notes_on_the_results": {"doubts": ["Its reaction energy is that of a lower form of the product, to which no way was calculated."]}}, "other_reactions": [{"equation": "Mo(C₆H₆)₂ → C₁₂H₁₁Mo* + H*, by C–H scission, with the H going to the face's N", "r²SCAN+rVV10": {"reaction_energy_eV": -0.06}, "notes_on_the_results": {"doubts": ["At 250 °C its product mostly falls back."]}}]}, "SiO₂": {"whole_molecule": {"held_by": "no bond or hydrogen bond, going by distances", "shortest_distances_Å": {"its Mo to the face's H": 2.81}, "bader_charge_of_the_bound_molecule_e": 0.11, "binding_energy_eV": {"r²SCAN+rVV10": -1.07, "rev-vdW-DF2": -0.94, "optB88-vdW": -1.21, "HSE06-D3(BJ)": -1.13, "ωB97M-V": -1.14, "spread": "0.27 eV (25%)"}, "vibrations": "calculated", "desorption": {"log10_prefactor_per_second_at_250_C": 16.7, "log10_rate_constant_per_second": {"r²SCAN+rVV10": [5.6, 7.7, 9.2], "rev-vdW-DF2": [7.2, 9.0, 10.2], "optB88-vdW": [4.0, 6.5, 8.1], "HSE06-D3(BJ)": [4.9, 7.2, 8.7], "ωB97M-V": [4.8, 7.1, 8.6], "spread": [3.2, 2.5, 2.1]}}}, "fastest_reaction_by_r²SCAN+rVV10_at_250_C": {"equation": "O–H* + Mo(C₆H₆)₂ → O–Mo(C₆H₆)(C₆H₆·H)*", "doubts": ["Some of these results are doubtful; see the notes after them."], "sort": "addition of the face's O–H to its C₆H₆ ligand and its Mo", "lengths_at_its_top_Å": {"O–H, parting": 3.29, "H–C, forming": 2.34, "Mo–O, forming": 2.79}, "bader_charge_of_the_gas's_atoms_at_its_end_e": 0.84, "reaction_energy_eV": {"r²SCAN+rVV10": -1.01, "rev-vdW-DF2": -0.96, "optB88-vdW": -1.34, "HSE06-D3(BJ)": -0.91, "ωB97M-V": -0.94, "spread": "0.43 eV (43%)"}, "vibrations": "calculated", "log10_prefactor_per_second_at_250_C": 12.3, "notes_on_the_results": {"doubts": ["By r²SCAN+rVV10 at 250 °C its product mostly falls back, so its rate rests on the assumed further step, and would be higher if that is quicker.", "Another proposed path, which might be lower, came to nothing in DFT.", "Its reaction energy is that of a lower form of the product, to which no way was calculated."]}}, "other_reactions": [{"equation": "Mo(C₆H₆)₂ → Mo(C₆H₆)* + C₆H₆", "no_result": "DFT followed it, but its top, its product or its rate was unsound, so its values are left out. As calculated it wasn't clearly faster than those that are given, though it might be."}]}}, "inhibitor_on_the_clean_surfaces": {"TiN(100)": {"cell": "1.16 nm², 104 atoms before the gas, 3×3 k-points and 540 eV", "whole_molecule": {"held_by": "2 bonds between its O and the face's Ti and 1 bond between its C and the face's Ti", "shortest_distances_Å": {"its O to the face's Ti": 1.99, "its C to the face's Ti": 2.27}, "its_most_stretched_bond": "C–O, by 14%", "bader_charge_of_the_bound_molecule_e": -1.17, "binding_energy_eV": {"r²SCAN+rVV10": -2.19, "rev-vdW-DF2": -1.7, "optB88-vdW": -1.95, "spread": "0.49 eV (22%)"}, "vibrations": "calculated", "desorption": {"log10_prefactor_per_second_at_250_C": 19.9, "log10_rate_constant_per_second": {"r²SCAN+rVV10": [-0.6, 2.7], "rev-vdW-DF2": [0.3, 4.1, 6.6], "optB88-vdW": [-2.6, 1.8, 4.7]}}}, "fastest_reaction_by_r²SCAN+rVV10_at_250_C": {"equation": "Hacac → acac* + H*, by O–H scission, with the H going to the face's N", "doubts": ["Some of these results are doubtful; see the notes after them."], "sort": "scission of its O–H bond at the face's N", "lengths_at_its_top_Å": {"O–H, parting": 1.14, "H–N, forming": 1.37}, "bader_charge_of_the_gas's_atoms_at_its_end_e": -0.5, "vibrations": "calculated", "log10_prefactor_per_second_at_250_C": 14.4, "notes_on_the_results": {"doubts": ["By r²SCAN+rVV10 at 250 °C its H could return within a second, so its rate holds only if that H is carried off."]}}, "other_reactions": [{"equation": "Hacac → C₅H₇O₂* + H*, by C–H scission, with the H going to the face's N", "notes_on_the_results": {"doubts": ["At 250 °C its product mostly falls back."]}}]}, "SiO₂": {"whole_molecule": {"held_by": "1 hydrogen bond between its O and the face's H", "shortest_distances_Å": {"its O to the face's H": 1.67}, "bader_charge_of_the_bound_molecule_e": 0.05, "binding_energy_eV": {"r²SCAN+rVV10": -1.15, "rev-vdW-DF2": -1.07, "optB88-vdW": -1.32, "HSE06-D3(BJ)": -1.18, "ωB97M-V": -1.15, "spread": "0.25 eV (22%)"}, "vibrations": "calculated", "desorption": {"log10_prefactor_per_second_at_250_C": 18.1, "log10_rate_constant_per_second": {"r²SCAN+rVV10": [5.5, 7.9, 9.5], "rev-vdW-DF2": [6.5, 8.7, 10.2], "optB88-vdW": [3.5, 6.3, 8.2], "HSE06-D3(BJ)": [7.6, 9.3], "ωB97M-V": [5.5, 7.9, 9.6]}}}, "fastest_reaction_by_r²SCAN+rVV10_at_250_C": {"equation": "OH* + Hacac → acac* + H₂O", "doubts": ["Some of these results are doubtful; see the notes after them."], "sort": "condensation of its O–H with the face's O–H group", "lengths_at_its_top_Å": {"O–H, parting": 1.37, "Si–O, parting": 1.82, "H–O, forming": 1.07, "Si–O, forming": 1.77}, "desorption_barrier_of_the_by_product_eV": {"r²SCAN+rVV10": 0.53, "rev-vdW-DF2": 0.36, "optB88-vdW": 0.45, "HSE06-D3(BJ)": 0.33, "ωB97M-V": 0.49, "spread": "0.20 eV (38%)"}, "vibrations": "calculated", "log10_prefactor_per_second_at_250_C": 11.8, "notes_on_the_results": {"doubts": ["A stretch of its way has no located saddle, and a higher one may lie there."]}}, "other_reactions": [{"equation": "Hacac → acac* + H*, by O–H scission, opening one of the face's Si–O bonds", "notes_on_the_results": {"doubts": ["At 250 °C its product mostly falls back."]}}]}}, "inhibitor_layers": {"TiN(100)": {"form": "a layer of C₅H₇O₂ from Hacac, held by O–Ti bonds (Hacac → C₅H₇O₂* + ½ H₂)", "doubts": ["Some of these results are doubtful; see the notes after them."], "molecules_in_the_cell": 6, "molecules_per_nm2": 3.4, "height_Å": 5.0, "bonds_to_the_face": {"O–Ti": {"for_each_molecule": 2.0, "mean_Å": 1.98}}, "share_of_the_face_hidden_from_above": 0.95, "widest_opening_from_above_Å": 0.7, "widest_opening_with_one_missing_Å": 2.2, "energy_of_adding_the_first_eV": {"r²SCAN+rVV10": -2.22, "rev-vdW-DF2": -1.87, "optB88-vdW": -2.12, "spread": "0.35 eV (16%)"}, "loss_by_H₂": {"equation": "C₅H₇O₂* + H₂ → Hacac + H*", "note": "In r²SCAN+rVV10 its top is crossed far faster than this, and the rate is set by the escape of what leaves.", "reaction_energy_with_the_by_product_adsorbed_eV": {"r²SCAN+rVV10": 0.97, "rev-vdW-DF2": 1.17, "optB88-vdW": 1.17, "spread": "0.20 eV (21%)"}, "reaction_energy_with_the_by_product_in_the_gas_eV": {"r²SCAN+rVV10": 2.23, "rev-vdW-DF2": 1.91, "optB88-vdW": 2.25, "spread": "0.34 eV (15%)"}, "vibrations": "calculated", "log10_rate_per_molecule_per_second": {"r²SCAN+rVV10": [-16.7, -11.6, -8.1], "rev-vdW-DF2": [-12.9, -9.2, -7.2], "optB88-vdW": [-16.9, -11.8, -8.3], "spread": [4.0, 2.6, 1.1]}}, "notes_on_the_results": {"doubts": ["The program warned of the cell with 3 molecules (density in vacuum).", "The program warned of the cell with 4 molecules (density in vacuum).", "The program warned of the cell with 5 molecules (density in vacuum).", "The program warned of the cell with 7 molecules (density in vacuum).", "The program warned of the layer with a hole (density in vacuum)."]}}, "SiO₂": {"doubts": ["Some of these results are doubtful; see the notes after them."], "molecules_in_the_cell": 1, "molecules_per_nm2": 0.7, "height_Å": 4.3, "bonds_to_the_face": {"O–Si": {"for_each_molecule": 2.0, "mean_Å": 1.82}}, "hydrogen_bonds": {"the face's O–H to its O": {"for_each_molecule": 1.0, "mean_Å": 1.97}}, "share_of_the_face_hidden_from_above": 0.24, "widest_opening_from_above_Å": 8.0, "face's_protons_left_in_the_cell": {"O–H": 7}, "energy_of_adding_the_first_eV": {"r²SCAN+rVV10": -1.19, "rev-vdW-DF2": -1.0, "optB88-vdW": -1.19, "HSE06-D3(BJ)": -1.16, "ωB97M-V": -1.25, "spread": "0.25 eV (21%)"}, "notes_on_the_results": {"doubts": ["By r²SCAN+rVV10 this form wouldn't be taken up in 100 s at 100 Pa and then stay for a second, between 100 and 300 °C, so the layer may not form.", "The layer that we call full hides 24% of the face, not counting the face's own groups, and has an opening 8.0 Å wide. One more molecule can be added, and only our criterion on its energy stops the layer there."]}}}, "precursor_on_a_full_layer": {"TiN(100)": {"cell": "1.78 nm², with 244 atoms in the slab and its layer, 2×2 k-points and a cutoff of 540 eV", "not_searched": ["The clean face's reaction Mo(C₆H₆)₂ → C₁₂H₁₁Mo* + H*, by C–H scission, with the H going to the face's N wasn't searched here."], "whole_molecule": {"held_by": "no bond or hydrogen bond, going by distances", "shortest_distances_Å": {"its H to an inhibitor's H": 2.2}, "height_of_its_Mo_above_the_undisturbed_layer's_highest_heavy_atom_Å": 3.7, "bader_charge_of_the_bound_molecule_e": 0.0, "binding_energy_eV": {"r²SCAN+rVV10": -0.6, "rev-vdW-DF2": -0.52, "optB88-vdW": -0.74, "spread": "0.22 eV (37%)"}, "vibrations": "estimated", "desorption": {"log10_prefactor_per_second_at_250_C": 16.4, "log10_rate_constant_per_second": {"r²SCAN+rVV10": [10.6, 11.7, 12.5], "rev-vdW-DF2": [11.6, 12.6, "at once"], "optB88-vdW": [9.0, 10.4, 11.4], "spread": [2.6, 2.2, null]}}}, "fastest_reaction_by_r²SCAN+rVV10_at_250_C": {"equation": "[C₅H₇O₂]* + Mo(C₆H₆)₂ → [C₅H₇O₂]Mo(C₆H₆)* + C₆H₆, where the inhibitor's group is in square brackets", "doubts": ["Its way in between the inhibitors wasn't followed all the way from the gas, and may have a higher point.", "Some of these results are doubtful; see the notes after them."], "sort": "an attack at a lone pair of the inhibitor's O", "lengths_at_its_top_Å": {"Mo–C, parting": 3.21, "Mo–O, forming": 2.22}, "reaction_energy_with_the_by_product_in_the_gas_eV": {"r²SCAN+rVV10": 1.26, "rev-vdW-DF2": 1.34, "optB88-vdW": 1.17, "spread": "0.17 eV (13%)"}, "desorption_barrier_of_the_by_product_eV": {"r²SCAN+rVV10": 0.35, "rev-vdW-DF2": 0.32, "optB88-vdW": 0.46, "spread": "0.14 eV (40%)"}, "vibrations": "estimated", "log10_prefactor_per_second_at_250_C": 11.2, "notes_on_the_results": {"doubts": ["Its saddle wasn't followed down to the reactants and the products."]}}}, "SiO₂": "It wasn't calculated, since this layer isn't shown to stay at any of these temperatures, by any of the methods."}, "precursor_on_a_layer_with_one_molecule_missing": {"TiN(100)": {"cell": "1.78 nm², with 230 atoms in the slab and its layer, 2×2 k-points and a cutoff of 540 eV", "not_searched": ["The clean face's reaction Mo(C₆H₆)₂ → C₁₂H₁₁Mo* + H*, by C–H scission, with the H going to the face's N wasn't searched here."], "whole_molecule": {"held_by": "no bond or hydrogen bond, going by distances", "shortest_distances_Å": {"its H to an inhibitor's H": 2.24}, "height_of_its_Mo_above_the_undisturbed_layer's_highest_heavy_atom_Å": 3.4, "bader_charge_of_the_bound_molecule_e": 0.0, "binding_energy_eV": {"r²SCAN+rVV10": -0.53, "rev-vdW-DF2": -0.44, "optB88-vdW": -0.65, "spread": "0.21 eV (40%)"}, "vibrations": "estimated", "desorption": {"log10_prefactor_per_second_at_250_C": 16.4, "log10_rate_constant_per_second": {"r²SCAN+rVV10": [11.5, 12.4, 13.1], "rev-vdW-DF2": [12.5, "at once", "at once"], "optB88-vdW": [10.1, 11.3, 12.1], "spread": [2.4, null, null]}}}}, "SiO₂": "It wasn't calculated, since this layer isn't shown to stay at any of these temperatures, by any of the methods."}, "comparison": {"about": "These are calculated steps on ideal slabs, and no forecast of whether or where a film grows, even where the methods agree. A rule that we built on such steps called 22 of 50 published cases of selective deposition rightly (44%), where always saying “no selectivity” gets 25. What follows comes from the same states as the rates above. The precursor's uptake is how often an empty site gains it for at least a second. Where the bound molecule stays that long, every collision is assumed to count, less any that a calculated saddle before that state turns back. Otherwise it's the collisions times the chance of its likeliest reaction that leaves its central atom there. It has a range where a product can fall back or carry that atom off, or where the whole molecule, if it ignored its neighbours, would fill most sites but leaves within a second, as the further step that uses that state up takes a second or no time. Where r²SCAN+rVV10 has a by-product leave within that second, its calculated exit is the further step, and gives no range. By our own criterion the inhibitor stays where a lone molecule takes the layer's form within 100 s at 100 Pa, and then can't return to the gas within a second. A form that loses an H to a metal, or an acidic one to a bare metallic nitride's N or a metal's adsorbed O (whose hop to the metal is assumed), stays instead unless it's over 0.2 eV uphill in free energy, with that H adsorbed or gone as H₂ at 0.1 Pa, and always where we lack the H's energy. The layer is then taken to be complete, unless heat removes one of its molecules, or takes one over the top of a scission on a metal (other than a β hydrogen's), within a second, which may only thin it, and the precursor then has no rate. Nor has it where a form that wouldn't last crosses such a top, or loses one of two fragments other than H, sooner than it returns to the gas. Otherwise, where no form stays the surface is taken to be clean, though a few molecules may still break there, and where only another form does, whose layer wasn't calculated, the precursor has no rate. A layer is full by our own cut-off on what a further molecule gains, and a missing molecule's site is as it was before the inhibitor came. Further bonds, cross-links and reactions of a molecule's leftover ligands are left out, and only a few sorts of loss were searched. A form that has given off a by-product is assumed not to return, though on a hydroxylated oxide it might, by taking a neighbouring OH's proton.", "the_inhibitor's_fate": {"TiN(100)": {"note": "These leave out its decomposition, which has no calculated rate.", "r²SCAN+rVV10": ["stays unless it decomposes", "stays unless it decomposes", "stays unless it decomposes"], "rev-vdW-DF2": ["stays unless it decomposes", "stays unless it decomposes", "stays unless it decomposes"], "optB88-vdW": ["stays unless it decomposes", "stays unless it decomposes", "stays unless it decomposes"]}, "SiO₂": {"r²SCAN+rVV10": ["reacts too slowly to stay", "doesn't stay", "doesn't stay"], "rev-vdW-DF2": ["reacts too slowly to stay", "doesn't stay", "doesn't stay"], "optB88-vdW": ["reacts too slowly to stay", "doesn't stay", "doesn't stay"], "HSE06-D3(BJ)": ["reacts too slowly to stay", "doesn't stay", "doesn't stay"], "ωB97M-V": ["reacts too slowly to stay", "reacts too slowly to stay", "doesn't stay"]}}, "log10_of_the_precursor's_uptake_on_TiN(100)_over_that_on_SiO₂": {"without the inhibitor": {"r²SCAN+rVV10": ["-2.8 to 0.1", "-2.2 to 2.8", "-1.7 to 4.7"], "rev-vdW-DF2": ["-4.5 to -1.1", "-3.5 to 1.8", "-2.9 to 3.8"], "optB88-vdW": ["-7.0 to -3.7", "-6.0 to -0.2", "-5.0 to 2.1"], "spread": [4.2, 3.8, 3.3]}}, "at_250_C": {"the inhibitor": "By r²SCAN+rVV10, on TiN(100) the inhibitor stays unless it decomposes, and on SiO₂ it doesn't stay. On TiN(100) the layer's form lasts only if the H that it loses is carried off. On TiN(100) no rate is given for the layer's loss by heat. On SiO₂ the inhibitor would react in about 10^3.6 s, so a longer dose or a slightly lower barrier would leave some of it.", "without the inhibitor": "By r²SCAN+rVV10, on TiN(100) the precursor is taken up by reacting (Mo(C₆H₆)₂ → C₁₂H₁₁Mo* + H*, by C–H scission, on the face's metal atoms), at about 10^-2 s⁻¹. On SiO₂ the precursor is taken up by reacting (O–H* + Mo(C₆H₆)₂ → O–Mo(C₆H₆)(C₆H₆·H)*), at about 10^-5 s⁻¹, or at about 10^0 s⁻¹ if that product, which can fall back, is used up at once. On SiO₂ that reaction may have an easier way than the one that is given, so the rate may be too low. Its calculated uptake is left undecided between the two by all 3 methods."}}}